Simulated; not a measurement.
{"material": "amorphous SiO₂/largely crystalline HfO₂ with an oxide layer of 50% Mg and 50% W", "family": "dipole layers between amorphous silica and largely crystalline hafnia", "design": {"dopant": "Mg", "codopant": "W", "share": 50}, "added_cations_1e14_per_cm2": {"Mg": 3.63, "W": 3.63}, "method": "Learned potentials made this structure. NEP89 quenched the two films, and PET-MAD relaxed them, and then, with every mass set to 25 u, melted the middle of the stack at 5000 K, held it at 3200 K for 4.5 ps, cooled it to 1400 K in 9 ps and then to 100 K, and relaxed it. r²SCAN at 500 eV (PAW, Γ point, dipole correction) then relaxed it for up to 12 steps, towards 0.12 eV/Å. Atoms tagged 0 stayed where the potentials put them, and those tagged 2 moved as one body. The undoped stacks' and crystalline oxides' values were calculated beforehand in the DFT code, with the same PAW files. A threshold shift is the vacuum step of a blank, which is the same stack with a layer of HfO₂, less this stack's.", "check_against_measurements": "This method missed its check: for six elements, differences between mean shifts were 0.32 V off, where 0.25 was allowed and predicting no change gives 0.44. That supports a large change's direction, and not its size. The other quantities are unchecked. No measured shift was compared for W.", "limits": "There is no silicon channel, gate metal or fixed charge, and the layer was put at the interface by hand. The potentials have no explicit long-range electrostatics. PET-MAD's energies favour large dipoles more than r²SCAN's do, so it probably exaggerates differences between layers. The slab's free faces can set its gap. The melt's height is fixed by an assumed volume for each oxide, which the added thickness mostly repeats.", "note": "This is one small glass. Its step scatters from glass to glass by 0.6 to 1.2 V, depending on the layer, so only the mean of many is a prediction. A state's shares are as the DFT code divides it among the atoms, and another division would give other shares.", "zero_of_the_shifts": "The blank only adds HfO₂ to HfO₂, which should shift nothing, yet its vacuum step lies 0.26 ± 0.05 V from that of the stack with no layer, for an unknown cause. So the zero of these shifts is unsure by about that much, and those from the blank were mostly more negative than the measured ones. This layer's mean shift is negative from the blank and positive from the stack with no layer, so the calculation doesn't show which way it moves a threshold.", "threshold_shift_of_all_cells_V": {"mean": -0.218, "standard_error": 0.084, "cells": 128, "mean_from_the_stack_with_no_layer": 0.047}, "r2SCAN": {"vacuum_step_hafnia_less_silica_eV": -2.551, "slab_gap_eV": 2.725, "highest_filled_state_shares": {"O": 0.95, "Si": 0.04, "Hf": 0.0, "Mg": 0.01, "W": 0.0}, "lowest_empty_state_shares": {"O": 0.39, "Si": 0.0, "Hf": 0.07, "Mg": 0.0, "W": 0.54}, "threshold_shift_V": 1.575, "largest_force_left_eV_per_angstrom": 0.106, "dopants": {"Mg": {"effective_coordination_number": 4.14, "oxygen_bond_angstrom": 2.049, "share_of_its_oxygens_on_Si": 0.31, "share_of_its_oxygens_on_Hf": 0.62}, "W": {"effective_coordination_number": 4.46, "oxygen_bond_angstrom": 1.826, "share_of_its_oxygens_on_Si": 0.05, "share_of_its_oxygens_on_Hf": 0.79}}, "Si_O_Si_bridges": 44, "oxygens_on_one_Si": 8, "O_O_bonds": 0}, "structure_from_the_learned_potentials": {"cell_angstrom": [10.5, 10.5, 30.0], "elements": "O O O O O O Si O Si Si Si O O O O O Si Si Si O O O O O O Si Si Si O O O Si O O O O Si O O O O Si O O O O Si Si O O Si Si O O Si O O O O O Si Si Si Si O O O Si O O O Si O O Hf O O Hf O Hf O O O Hf O Hf O O O O Hf O Hf Hf Hf Hf O O O O O O Hf O O O Hf O Hf O O O O Hf O O Hf Hf O O O Hf O O Hf O Hf O O O Hf Hf O O O Hf Hf O O O O Hf O O Mg O O O O Mg O O O O O Mg O O Mg O O W W O W O O W", "tags": "101110011011010001010010011000100001011110010000100011110011111001010101211122122221221112212111211211222111121122221212211221122111221221112221111111111111111111111111", "positions_angstrom": [[7.26, 0.338, 10.13], [5.072, 6.774, 6.763], [6.971, 6.242, 10.718], [8.24, 4.39, 12.092], [2.569, 8.545, 11.179], [7.881, 7.636, 6.426], [1.552, 8.604, 6.768], [7.742, 8.634, 11.008], [3.696, 4.81, 10.015], [4.148, 9.952, 6.601], [9.701, 7.668, 13.592], [5.142, 8.205, 10.659], [2.979, 3.093, 6.67], [3.324, 2.824, 12.823], [3.766, 5.393, 8.493], [9.77, 1.144, 8.858], [4.413, 2.364, 6.902], [5.137, 6.736, 13.934], [8.202, 1.289, 9.262], [2.498, 3.73, 10.381], [1.189, 4.68, 8.252], [5.832, 3.13, 6.594], [0.278, 7.969, 12.378], [2.469, 7.542, 7.633], [9.342, 5.638, 5.705], [3.846, 7.611, 11.407], [3.583, 2.77, 11.231], [9.357, 4.074, 6.152], [6.7, 7.83, 8.618], [0.802, 9.751, 7.632], [0.909, 6.865, 10.065], [0.252, 5.694, 9.113], [4.373, 0.968, 6.054], [9.897, 6.681, 8.113], [2.63, 5.498, 6.17], [8.459, 6.912, 12.882], [3.447, 0.871, 9.055], [8.155, 2.72, 10.045], [0.539, 9.646, 10.128], [4.818, 3.777, 10.676], [10.228, 2.658, 11.62], [7.42, 2.819, 6.874], [1.883, 1.278, 8.872], [1.005, 0.788, 13.098], [0.444, 3.66, 6.064], [4.423, 2.023, 8.49], [1.805, 4.212, 6.795], [0.62, 0.262, 8.871], [6.597, 10.267, 12.809], [3.784, 10.035, 8.194], [9.432, 7.019, 6.572], [6.34, 7.835, 7.04], [9.376, 9.088, 14.313], [9.849, 4.79, 10.077], [6.648, 7.755, 10.224], [3.573, 6.103, 10.954], [8.34, 2.939, 5.466], [7.462, 1.465, 7.807], [4.36, 5.7, 15.012], [3.656, 1.198, 10.68], [7.5, 5.82, 12.199], [9.123, 3.638, 10.935], [10.135, 1.318, 12.546], [3.541, 6.37, 7.218], [8.438, 3.956, 7.55], [9.105, 0.254, 11.908], [2.795, 9.296, 5.896], [7.611, 10.158, 11.602], [5.598, 9.187, 6.476], [9.973, 6.707, 14.908], [0.24, 7.899, 6.029], [0.982, 8.266, 10.922], [7.839, 3.061, 22.516], [9.003, 1.661, 20.872], [10.144, 1.408, 19.226], [5.739, 7.865, 14.964], [7.838, 10.062, 22.517], [4.0, 1.308, 23.014], [6.806, 4.94, 20.018], [1.335, 6.556, 24.109], [7.882, 1.31, 24.474], [10.367, 6.558, 22.715], [10.366, 3.058, 22.717], [4.031, 1.921, 17.099], [2.629, 4.807, 24.485], [1.335, 3.056, 24.109], [0.169, 1.391, 16.14], [4.008, 8.656, 20.802], [0.682, 3.814, 14.677], [7.882, 4.809, 24.472], [6.589, 3.056, 24.103], [9.3, 8.135, 20.841], [9.252, 4.808, 23.001], [10.402, 8.127, 19.159], [5.088, 4.106, 19.286], [7.811, 6.719, 20.394], [0.189, 1.307, 24.529], [8.237, 2.872, 16.129], [7.692, 0.07, 15.795], [5.443, 1.306, 24.534], [3.814, 8.077, 16.955], [4.01, 0.784, 20.81], [1.335, 10.056, 24.109], [0.188, 4.808, 24.531], [2.589, 6.56, 22.527], [1.63, 5.156, 19.728], [2.196, 3.249, 20.401], [9.01, 6.512, 18.837], [7.117, 1.334, 17.316], [10.365, 10.057, 22.718], [1.353, 1.414, 20.612], [3.838, 4.677, 20.876], [5.113, 10.057, 22.722], [6.589, 6.556, 24.102], [2.63, 1.31, 24.486], [5.442, 8.306, 24.534], [5.68, 9.927, 20.509], [9.252, 1.307, 23.002], [8.385, 2.846, 18.791], [2.587, 3.062, 22.526], [7.84, 6.561, 22.516], [9.553, 9.997, 16.066], [6.264, 0.326, 18.907], [2.63, 8.309, 24.483], [4.002, 8.307, 23.012], [1.683, 8.096, 20.06], [9.092, 6.474, 16.702], [5.442, 4.807, 24.534], [7.881, 8.308, 24.471], [0.795, 6.677, 17.779], [2.354, 10.072, 20.42], [5.222, 6.554, 16.654], [0.188, 8.306, 24.531], [5.113, 3.057, 22.722], [2.376, 4.573, 16.855], [6.589, 10.056, 24.104], [9.253, 8.307, 23.001], [0.516, 10.081, 19.18], [2.988, 0.206, 17.853], [3.119, 2.347, 15.476], [5.114, 6.556, 22.72], [4.0, 4.806, 23.013], [2.587, 10.063, 22.527], [5.677, 3.011, 17.615], [2.903, 6.614, 20.47], [9.36, 8.426, 17.262], [7.145, 6.242, 16.694], [8.95, 0.528, 17.903], [5.352, 0.68, 16.345], [2.697, 1.234, 13.811], [3.382, 10.09, 14.847], [6.176, 5.789, 13.154], [3.448, 2.853, 18.956], [10.018, 4.555, 16.917], [4.085, 7.509, 13.008], [6.233, 9.893, 14.658], [6.212, 2.612, 20.416], [9.268, 1.932, 13.876], [2.769, 4.032, 14.581], [0.718, 3.107, 18.779], [1.194, 9.186, 16.276], [1.052, 4.878, 17.92], [9.87, 2.782, 15.346], [9.04, 4.694, 20.937], [7.874, 3.272, 20.453], [4.612, 5.79, 18.368], [6.544, 8.169, 20.17], [2.897, 9.518, 16.442]]}, "structure_after_r2SCAN": {"cell_angstrom": [10.5, 10.5, 30.0], "elements": "O O O O O O Si O Si Si Si O O O O O Si Si Si O O O O O O Si Si Si O O O Si O O O O Si O O O O Si O O O O Si Si O O Si Si O O Si O O O O O Si Si Si Si O O O Si O O O Si O O Hf O O Hf O Hf O O O Hf O Hf O O O O Hf O Hf Hf Hf Hf O O O O O O Hf O O O Hf O Hf O O O O Hf O O Hf Hf O O O Hf O O Hf O Hf O O O Hf Hf O O O Hf Hf O O O O Hf O O Mg O O O O Mg O O O O O Mg O O Mg O O W W O W O O W", "tags": "101110011011010001010010011000100001011110010000100011110011111001010101211122122221221112212111211211222111121122221212211221122111221221112221111111111111111111111111", "positions_angstrom": [[7.321, 0.304, 10.142], [5.072, 6.774, 6.763], [7.225, 6.168, 10.609], [8.365, 4.292, 12.118], [2.74, 8.51, 11.08], [7.881, 7.636, 6.426], [1.552, 8.604, 6.768], [7.927, 8.578, 10.928], [3.755, 4.789, 9.997], [4.148, 9.952, 6.601], [9.958, 7.515, 13.479], [5.335, 8.081, 10.776], [2.979, 3.093, 6.67], [3.557, 2.77, 12.77], [3.766, 5.393, 8.493], [9.77, 1.144, 8.858], [4.413, 2.364, 6.902], [5.318, 6.686, 13.856], [8.202, 1.289, 9.262], [2.584, 3.695, 10.39], [1.189, 4.68, 8.252], [5.832, 3.13, 6.594], [0.515, 7.871, 12.295], [2.469, 7.542, 7.633], [9.342, 5.638, 5.705], [3.971, 7.547, 11.426], [3.718, 2.743, 11.171], [9.357, 4.074, 6.152], [6.7, 7.83, 8.618], [0.802, 9.751, 7.632], [1.009, 6.848, 9.989], [0.252, 5.694, 9.113], [4.373, 0.968, 6.054], [9.897, 6.681, 8.113], [2.63, 5.498, 6.17], [8.663, 6.824, 12.801], [3.447, 0.871, 9.055], [8.174, 2.71, 10.053], [0.65, 9.635, 10.117], [4.92, 3.758, 10.581], [10.348, 2.572, 11.504], [7.42, 2.819, 6.874], [1.883, 1.278, 8.872], [1.247, 0.71, 12.907], [0.444, 3.66, 6.064], [4.423, 2.023, 8.49], [1.805, 4.212, 6.795], [0.62, 0.262, 8.871], [6.783, 10.175, 12.776], [3.784, 10.035, 8.194], [9.432, 7.019, 6.572], [6.34, 7.835, 7.04], [9.673, 8.917, 14.23], [9.89, 4.785, 10.104], [6.804, 7.683, 10.205], [3.661, 6.045, 10.985], [8.34, 2.939, 5.466], [7.462, 1.465, 7.807], [4.667, 5.587, 14.95], [3.717, 1.158, 10.669], [7.684, 5.755, 12.113], [9.212, 3.574, 10.916], [10.342, 1.223, 12.418], [3.541, 6.37, 7.218], [8.438, 3.956, 7.55], [9.272, 0.169, 11.84], [2.795, 9.296, 5.896], [7.773, 10.082, 11.556], [5.598, 9.187, 6.476], [10.301, 6.506, 14.731], [0.24, 7.899, 6.029], [1.145, 8.239, 10.835], [8.385, 2.815, 22.292], [9.53, 1.418, 20.651], [10.666, 1.198, 19.004], [6.009, 7.765, 14.876], [8.384, 9.816, 22.293], [4.546, 1.061, 22.79], [7.312, 4.725, 19.849], [1.881, 6.31, 23.885], [8.428, 1.063, 24.25], [10.913, 6.312, 22.491], [10.912, 2.812, 22.493], [4.452, 1.768, 16.904], [3.175, 4.561, 24.261], [1.881, 2.81, 23.885], [0.579, 1.226, 16.005], [4.55, 8.41, 20.575], [1.041, 3.635, 14.511], [8.428, 4.563, 24.248], [7.135, 2.81, 23.88], [9.839, 7.89, 20.636], [9.798, 4.561, 22.777], [10.929, 7.913, 18.945], [5.596, 3.924, 19.078], [8.355, 6.482, 20.184], [0.735, 1.061, 24.306], [8.633, 2.742, 16.039], [8.086, -0.103, 15.673], [5.989, 1.06, 24.311], [4.182, 7.93, 16.873], [4.549, 0.549, 20.606], [1.881, 9.81, 23.886], [0.734, 4.562, 24.307], [3.135, 6.314, 22.304], [2.144, 4.967, 19.535], [2.7, 3.051, 20.193], [9.562, 6.245, 18.645], [7.545, 1.156, 17.15], [10.911, 9.81, 22.494], [1.88, 1.191, 20.388], [4.356, 4.436, 20.68], [5.659, 9.811, 22.498], [7.135, 6.31, 23.879], [3.176, 1.064, 24.262], [5.988, 8.06, 24.31], [6.214, 9.67, 20.302], [9.798, 1.061, 22.778], [8.928, 2.668, 18.603], [3.133, 2.815, 22.302], [8.386, 6.314, 22.292], [9.946, 9.817, 15.952], [6.736, 0.078, 18.7], [3.176, 8.063, 24.259], [4.548, 8.06, 22.788], [2.217, 7.893, 19.852], [9.474, 6.272, 16.535], [5.988, 4.56, 24.31], [8.427, 8.062, 24.247], [1.338, 6.513, 17.57], [2.877, 9.862, 20.19], [5.596, 6.425, 16.536], [0.734, 8.059, 24.307], [5.659, 2.81, 22.498], [2.818, 4.363, 16.672], [7.135, 9.809, 23.88], [9.799, 8.06, 22.777], [1.011, 9.862, 18.965], [3.407, 0.054, 17.69], [3.471, 2.15, 15.328], [5.66, 6.31, 22.496], [4.546, 4.56, 22.789], [3.133, 9.817, 22.303], [6.126, 2.855, 17.404], [3.496, 6.413, 20.18], [9.782, 8.206, 17.114], [7.528, 6.112, 16.547], [9.377, 0.331, 17.766], [5.758, 0.511, 16.184], [2.969, 1.085, 13.635], [3.731, 9.951, 14.711], [6.315, 5.792, 12.986], [3.954, 2.656, 18.772], [10.463, 4.383, 16.754], [4.158, 7.442, 13.045], [6.529, 9.788, 14.612], [6.723, 2.399, 20.169], [9.55, 1.795, 13.798], [3.094, 3.868, 14.463], [1.209, 2.925, 18.6], [1.563, 9.014, 16.149], [1.504, 4.715, 17.744], [10.252, 2.622, 15.233], [9.575, 4.457, 20.716], [8.393, 3.041, 20.254], [5.034, 5.652, 18.275], [7.091, 7.923, 19.952], [3.265, 9.354, 16.297]]}, "run_times": ["melt and quench of 2 cells with the learned potential PET-MAD, 64 runs (168 atoms): 2,163 to 6,279 s each on 4 vCPUs (AMD EPYC, Intel Xeon).", "r²SCAN relaxation, 128 runs (168 atoms): 108 to 1,215 s each on 16 vCPUs (AMD EPYC, Intel Xeon).", "HSE06 single point, 4 runs (168 atoms): 489 to 774 s each on 16 vCPUs (AMD EPYC)."]}